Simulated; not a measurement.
{"formula": "Ba2Pd4InGe3", "space_group": "P-4m2", "property": "plasma frequency and Fermi velocity", "method": {"name": "r²SCAN", "program": "The DFT code and BoltzTraP2 26.3.1", "known_error": "In our tests on 28 metals, its plasma frequencies missed the measured ones by 13% in the median and were mostly too high, most of all in the magnets Fe and FeSn, at 1.7 and 2.6 times the measured."}, "notes": ["BoltzTraP2 interpolated the bands from 1507 irreducible k-points. The sums over the Fermi surface are at 300 K, without spin–orbit coupling. The plasma frequency is Drude's, unscreened. All electrons are taken to have one mean free path λ, which isn't calculated. Correlations that make electrons heavier are left out."], "values": {"plasma_frequency_eV": 4.1, "rms_fermi_velocity_1e5_m_per_s": 4.61, "resistivity_times_mean_free_path_1e-16_ohm_m2": 14.7, "lowest_plasma_frequency_eV": 3.17, "highest_plasma_frequency_eV": 4.49, "resistivity_times_mean_free_path_along_best_axis_1e-16_ohm_m2": 12.1, "resistivity_times_mean_free_path_along_worst_axis_1e-16_ohm_m2": 25.4}, "structure": {"cell": {"a": 4.54, "c": 10.582}, "sites": [["Ba", "2g", 0, 0.5, 0.245], ["Pd", "1a", 0, 0, 0], ["Pd", "1b", 0.5, 0.5, 0], ["Pd", "2g", 0, 0.5, 0.6398], ["In", "1c", 0.5, 0.5, 0.5], ["Ge", "1d", 0, 0, 0.5], ["Ge", "2g", 0, 0.5, 0.8872]], "relaxed_in": "r²SCAN", "starting_structure": "a calculated one from the Alexandria database"}, "ground_state": {"method": "r²SCAN", "program": "dft", "energy_above_hull_meV_per_atom": 47, "magnetic_order": "none"}, "notes_on_the_results": {"notes": ["The plasma frequency is 4.49 eV in the ab plane and 3.17 along c, with a root mean square of 4.10. On their own k-mesh, these sums have 0.66 states per eV and atom at the Fermi level.", "The resistivity times λ is 12.1 × 10⁻¹⁶ Ω m² in the ab plane and 25.4 along c, with a harmonic mean of 14.7."]}, "run_times": {"this_property": ["r²SCAN single point with band energies (10 atoms, 196 k-points, bands at 42 k-points): 41 s on 4 vCPUs (AMD EPYC).", "r²SCAN single point with band energies, 9 runs (10 atoms, 196 k-points): from 15 s (bands at 105 k-points) to 42 s (bands at 753 k-points) on 16 vCPUs (AMD EPYC), summing to 5.0 min.", "BoltzTraP2, band interpolation and Boltzmann transport, 5 runs (10 atoms, 8 bands): from 4 s (42 irreducible k-points) to 20 s (1,507 irreducible k-points) on 4 vCPUs (AMD EPYC), summing to 39 s.", "Together these used 86 vCPU-minutes."]}}